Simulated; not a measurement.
{"what": "the Ga 2p and N 1s XPS lines at a defect", "defect": "a vacancy of N", "place": "3.6 Å into the GaN from interface 2, the N face, (000-1), of GaN against Al₀.₂₅Ga₀.₇₅N", "stack": "Al₀.₂₅Ga₀.₇₅N on GaN(0001)", "series": ["XPS lines: the N vacancy in a stack of Al₀.₂₅Ga₀.₇₅N on GaN(0001), by its depth at interface 2, the N face, (000-1), of GaN against Al₀.₂₅Ga₀.₇₅N"], "model": "The clean cell has 320 atoms and is 12.7 × 11.0 Å in the plane. It repeats 13 Å of GaN and 13 Å of Al₀.₂₅Ga₀.₇₅N, with no vacuum. The cell is a coherent (0001) superlattice of 13 Å of GaN and 13 Å of Al₀.₂₅Ga₀.₇₅N, with GaN's r²SCAN lattice constant in the plane (a = 3.184 Å). The Al₀.₂₅Ga₀.₇₅N is stretched by 0.7%. An alloy is ordered, so that each site's four neighbours have their sublattice's mean composition, and its band edges differ somewhat from a random one's. The stack has no carriers to screen its interfaces' polarisation charges, so each layer has a field, and there is no electron gas. It was built from the ideal lattices, and r²SCAN relaxed its atoms and its period.", "method": "XPS binding energies by ΔSCF in VASP 6.6.1, with plane waves to 420 eV and PAW potentials, in the screened hybrid HSE06, the meta-GGA r²SCAN and the GGA PBEsol, each self-consistent. A binding energy is the total energy with one core electron taken from one atom, less the ground state's, with the atoms held. The valence electrons relax about the hole. The hole is spherical and has no spin, and the other core electrons are frozen, so there are no multiplets, spin–orbit splittings, satellites or widths. The structures were relaxed beforehand in our DFT code's HSE06. The runs have the one k-point (¼, ¼, ¼). The electron leaves the cell, and the hole's periodic images are removed by this study's own solution of Komsa and Pasquarello's model, with the layers' calculated optical permittivities. That leaves a lone hole at its nearest interface, with the thick layer on each side going on for ever, and with any layer of under 8.5 Å between them as it is. No layer has free carriers. The defect has the lowest form that a search found near its site, from starts that were built by rule or proposed by learned potentials. It's named as it was built, and its bonds show what it became. Only a few of the added and near atoms have a hole. Most near ones were picked for a bond to an added atom or for the largest change of their potential in our DFT code, so they aren't typical. Each charge has the spin that a search for lower electronic states found in our DFT code, and keeps it with the hole. Of the charges that stayed at the defect, those given are up to three that HSE06 has lowest as the Fermi level crosses the gap of GaN, with the one at its top, and the neutral one of a bare O vacancy. None under −4 was tried, and those over +4 only for some impurities and added protons. The defect's own images are removed by that model too, with static permittivities, and its cell is lined up with the clean stack at the far atoms. The PAW files are Al_GW, Ga_d and N. VASP's warning from BRMIX comes once, as a charged cell's run starts from neutral atoms' densities, and is harmless there. Where mixing didn't settle, a run went on by direct minimisation, and any error from FEXCP is that first try's.", "known_errors": "Against measurements, this study's HSE06 values (r²SCAN's at metals) were off on average by 0.32 eV (28.4%) in 55 shifts of atoms at interfaces or defects (with the right sign in 50 of the 51 of 0.3 eV or more), 0.33 eV (12.1%) in 16 shifts between layers (with the right sign in 16 of the 16 of 0.3 eV or more) and 0.42 eV (42% of a typical shift of 1 eV) in 38 lines counted from another element's or from a metal's Fermi level. Our marks are 25% with nine right signs in ten for each of the first two groups, and 0.5 eV for the third. By those, the first misses. Without GeO₂'s values, whose miss led us to change Ge's PAW file, the first group was 0.29 eV (26.6%) off, and the first misses. 49 more measured values have no calculated one. A measured peak's assignment to a bonding is itself often inferred, and some were measured on another shell, as Ga's and Ge's 3d. Of the shifts in the first two groups, Ga's 6 were 0.39 eV (55%) off, too small. As a test of the frozen core, HSE06's shifts between gas molecules were set against all-electron ΔSCF in PySCF: Ga 2p was, on average over 2 shifts, 0.08 eV (5%) too large; N 1s was, on average over 5 shifts, 0.07 eV (2%) off. In r²SCAN, a cell of twice the area moved six shifts in three clean stacks by up to 0.04 eV (4% of a shift of 1 eV), and a 4 × 4 mesh of k-points by up to 0.01. A shift between two layers includes this model's interface dipole. Its error can only be judged from the band offsets, which have the functional's own error too. Over this study's defects the size checks average 0.02, 0.03 and 0.07 eV at charges 0, ±1 and ±2 (about 9, 3 and 6% of the initial-state changes), though far-reaching forms have none. At ±3 and ±4, where few have one, the correction for the defect's images averages 0.4 eV (25%). No higher charge has one, so those are the least sure. ", "notes": ["In HSE06, r²SCAN and PBEsol the hole on Ga51 in charge 0 moves the unpaired electrons among the defect's atoms, which is counted in its screening, though sudden photoemission need not do that.", "An unpaired electron splits the lines of the atoms that it lies on, and the values are of the mean.", "A hole and its periodic images can pull an empty level under the filled ones, and the lowest state then has electrons in that level, which sudden photoemission need not put there. Where that happened or was likely, or the run didn't settle, the value is instead that of the state which direct minimisation reaches from the ground state's orbitals, with no empty bands, of which VASP warns. That is so in PBEsol for Ga51 in charge +3."], "conventions": "A shift is positive where the binding energy is higher, and counts from a layer's mean line in the clean stack: Ga 2p and N 1s from that of the GaN. A mean line is that of the layer's regular inner atoms, with their mean initial state and the mean screening of up to three of them. A shift's initial-state part is that of the core's Kohn–Sham level in the ground state, and its final-state part is the rest, which comes from how the hole is screened. Each binding energy is calculated as a difference from the same line in a gas, and put on an absolute scale by the measured N 1s at 405.56 eV in NH₃ (as given in Huang, J. Chem. Theory Comput., 20, 7990, 2024). A shift uses no measured value. The valence edge of GaN is its bulk's, at the layer's middle in the clean stack, in each functional's own bands, and a crystal's includes spin–orbit coupling. Its distance from this cell's last filled level is our DFT code's, with r²SCAN's for PBEsol. A measurement from the Fermi level is higher by that level's height over the edge. An IAO charge is an atom's charge in our DFT code's intrinsic atomic orbitals, in HSE06, without the hole. Atoms keep their numbers in the clean stack. A depth counts from the plane that divides two layers, which an interface's own atoms can lie on either side of. Interface 1 is the Ga face, (0001), of GaN under Al₀.₂₅Ga₀.₇₅N. Interface 2 is the N face, (000-1), of GaN against Al₀.₂₅Ga₀.₇₅N. Added atoms follow the last. A change is an atom's binding energy with the defect, less its own in the clean stack. Places in Å count from the defect's centre, with z across the layers. A size check is what a cell of twice the area, relaxed again, would add to a line's initial-state part, going by the potential at that atom in our DFT code's HSE06. The values don't include it.", "mean_lines_of_the_clean_stack": [{"line": "Ga 2p", "layer": "GaN", "inner_atoms": 48, "of_which_a_hole_counts_in_the_mean": 1, "shift_eV": "the zero", "Ga 2p binding energy from the valence edge of GaN, less that of gaseous GaCl₃ from the vacuum, eV": {"HSE06": -11.14, "r²SCAN": -10.56, "PBEsol": -10.24}, "standard_deviation_of_their_initial_state_shifts_in_PBEsol_eV": 0.02, "slope_of_the_layer's_initial_state_shifts_along_z_in_PBEsol_eV_per_nm": 0.08, "part of the line that is screening by the other layers, in the continuum model, eV": 0.0}, {"line": "N 1s", "layer": "GaN", "inner_atoms": 48, "of_which_a_hole_counts_in_the_mean": 1, "shift_eV": "the zero", "N 1s binding energy from the valence edge of GaN, eV": {"HSE06": 395.25, "r²SCAN": 395.71, "PBEsol": 396.17}, "standard_deviation_of_their_initial_state_shifts_in_PBEsol_eV": 0.02, "slope_of_the_layer's_initial_state_shifts_along_z_in_PBEsol_eV_per_nm": 0.08, "part of the line that is screening by the other layers, in the continuum model, eV": 0.0}, {"line": "Ga 2p", "layer": "Al₀.₂₅Ga₀.₇₅N", "inner_atoms": 36, "of_which_a_hole_counts_in_the_mean": 1, "shift_eV": {"HSE06": 0.1, "r²SCAN": 0.1, "PBEsol": 0.1}, "Ga 2p binding energy from the valence edge of GaN, less that of gaseous GaCl₃ from the vacuum, eV": {"HSE06": -11.04, "r²SCAN": -10.46, "PBEsol": -10.14}, "standard_deviation_of_their_initial_state_shifts_in_PBEsol_eV": 0.02, "slope_of_the_layer's_initial_state_shifts_along_z_in_PBEsol_eV_per_nm": -0.09, "part of the line that is screening by the other layers, in the continuum model, eV": 0.0}, {"line": "N 1s", "layer": "Al₀.₂₅Ga₀.₇₅N", "inner_atoms": 48, "of_which_a_hole_counts_in_the_mean": 1, "shift_eV": {"HSE06": -0.06, "r²SCAN": -0.05, "PBEsol": -0.06}, "N 1s binding energy from the valence edge of GaN, eV": {"HSE06": 395.19, "r²SCAN": 395.66, "PBEsol": 396.1}, "standard_deviation_of_their_initial_state_shifts_in_PBEsol_eV": 0.03, "slope_of_the_layer's_initial_state_shifts_along_z_in_PBEsol_eV_per_nm": -0.09, "part of the line that is screening by the other layers, in the continuum model, eV": 0.0}], "the_same_atoms_in_the_clean_stack": [{"atom": "Ga51", "place": "4.2 Å into the GaN from interface 2", "bonds_angstrom": {"N47": 1.944, "N43": 1.944, "N39": 1.944, "N67": 1.956}, "iao_charge": 0.85, "Ga 2p shift, eV": {"HSE06": -0.03, "r²SCAN": -0.02, "PBEsol": -0.02}, "parts_of_PBEsol's_shift_eV": {"initial_state": -0.03, "final_state": 0.01}}, {"atom": "N43", "place": "3.6 Å into the GaN from interface 2", "bonds_angstrom": {"Ga51": 1.944, "Ga55": 1.946, "Ga64": 1.946, "Ga27": 1.958}, "iao_charge": -0.85, "N 1s shift, eV": {"HSE06": -0.02, "r²SCAN": -0.01, "PBEsol": -0.01}, "parts_of_PBEsol's_shift_eV": {"initial_state": -0.02, "final_state": 0.01}}], "with_the_defect": [{"charge": "+3", "net_spin_moment_mu_B": 0, "Fermi levels at which our DFT code's HSE06 has it lowest of the charges that stayed at the defect, in eV over the valence edge of GaN where that layer comes nearest, in a gap of 3.21 eV": [0.0, 0.47], "place": "3.6 Å into the GaN from interface 2", "atoms_with_a_hole": [{"atom": "Ga51", "which": "2.4 Å from the defect's centre", "place": "4.3 Å into the GaN from interface 2", "bonds_angstrom": {"N47": 1.861, "N43": 1.862, "N67": 1.867}, "bond_angles_degrees": [118, 118, 119], "iao_charge": 0.88, "Ga 2p shift, eV": {"HSE06": 1.94, "r²SCAN": 1.75, "PBEsol": 1.67}, "parts_of_PBEsol's_shift_eV": {"initial_state": 1.89, "final_state": -0.22}, "change_eV": {"HSE06": 1.96, "r²SCAN": 1.78, "PBEsol": 1.7}, "parts_of_PBEsol's_change_eV": {"initial_state": 1.92, "final_state": -0.22}, "size_check_eV": 0.02}, {"atom": "N43", "which": "3.2 Å from the defect's centre", "place": "3.5 Å into the GaN from interface 2", "bonds_angstrom": {"Ga51": 1.862, "Ga55": 1.955, "Ga27": 1.977, "Ga64": 2.009}, "iao_charge": -0.84, "N 1s shift, eV": {"HSE06": 1.29, "r²SCAN": 1.22, "PBEsol": 1.11}, "parts_of_PBEsol's_shift_eV": {"initial_state": 1.26, "final_state": -0.15}, "change_eV": {"HSE06": 1.3, "r²SCAN": 1.23, "PBEsol": 1.12}, "parts_of_PBEsol's_change_eV": {"initial_state": 1.27, "final_state": -0.15}, "size_check_eV": 0.02}], "near_atoms_angstrom": {"Ga51": [1.93, 1.12, 0.77], "Ga62": [0.0, -2.24, 0.77], "Ga59": [-1.94, 1.12, 0.77], "Ga23": [0.0, 0.0, -2.54], "N47": [3.18, -0.01, -0.02], "N67": [1.59, 0.92, 2.6], "N75": [-1.6, 0.92, 2.6], "N78": [0.0, -1.85, 2.6], "N43": [1.58, 2.77, -0.02], "N34": [1.6, -2.76, -0.01], "N48": [-3.19, -0.01, -0.02], "N35": [-1.59, 2.77, -0.01], "N41": [-1.61, -2.76, -0.02], "N11": [-1.62, 0.93, -2.6], "N14": [0.0, -1.87, -2.6], "Ga87": [0.0, 0.0, 3.24], "N3": [1.62, 0.94, -2.66]}, "PBEsol's initial-state changes of the near atoms' lines, with no hole, eV": {"Ga51 2p": 1.92, "Ga62 2p": 1.9, "Ga59 2p": 1.91, "Ga23 2p": 1.69, "N47 1s": 1.28, "N67 1s": 1.31, "N75 1s": 1.31, "N78 1s": 1.3, "N43 1s": 1.27, "N34 1s": 1.25, "N48 1s": 1.27, "N35 1s": 1.26, "N41 1s": 1.26, "N11 1s": 1.14, "N14 1s": 1.14, "Ga87 2p": 1.15, "N3 1s": 1.18}}, {"charge": "+1", "net_spin_moment_mu_B": 0, "Fermi levels at which our DFT code's HSE06 has it lowest of the charges that stayed at the defect, in eV over the valence edge of GaN where that layer comes nearest, in a gap of 3.21 eV": [0.47, 3.07], "place": "3.6 Å into the GaN from interface 2", "atoms_with_a_hole": [{"atom": "Ga51", "which": "2.0 Å from the defect's centre", "place": "4.2 Å into the GaN from interface 2", "bonds_angstrom": {"N47": 1.93, "N43": 1.93, "N67": 1.935}, "bond_angles_degrees": [110, 110, 110], "iao_charge": 0.69, "Ga 2p shift, eV": {"HSE06": 0.59, "r²SCAN": 0.51, "PBEsol": 0.49}, "parts_of_PBEsol's_shift_eV": {"initial_state": 0.88, "final_state": -0.39}, "change_eV": {"HSE06": 0.61, "r²SCAN": 0.54, "PBEsol": 0.51}, "parts_of_PBEsol's_change_eV": {"initial_state": 0.91, "final_state": -0.4}, "size_check_eV": 0.0}, {"atom": "N43", "which": "3.2 Å from the defect's centre", "place": "3.6 Å into the GaN from interface 2", "bonds_angstrom": {"Ga51": 1.93, "Ga55": 1.948, "Ga27": 1.96, "Ga64": 1.969}, "iao_charge": -0.84, "N 1s shift, eV": {"HSE06": 0.39, "r²SCAN": 0.37, "PBEsol": 0.34}, "parts_of_PBEsol's_shift_eV": {"initial_state": 0.43, "final_state": -0.09}, "change_eV": {"HSE06": 0.41, "r²SCAN": 0.38, "PBEsol": 0.36}, "parts_of_PBEsol's_change_eV": {"initial_state": 0.45, "final_state": -0.09}, "size_check_eV": 0.0}], "near_atoms_angstrom": {"Ga51": [1.6, 0.92, 0.65], "Ga62": [0.0, -1.85, 0.65], "Ga59": [-1.61, 0.92, 0.65], "Ga23": [0.0, 0.0, -2.04], "N14": [0.0, -1.84, -2.57], "N11": [-1.59, 0.92, -2.57], "N43": [1.58, 2.74, -0.01], "N47": [3.16, 0.0, -0.01], "N67": [1.58, 0.91, 2.58], "N78": [0.0, -1.83, 2.58], "N34": [1.58, -2.74, 0.0], "N75": [-1.58, 0.91, 2.58], "N35": [-1.58, 2.74, 0.0], "N41": [-1.59, -2.74, 0.0], "N48": [-3.17, 0.0, 0.0], "N3": [1.59, 0.92, -2.62], "Ga87": [0.0, 0.0, 3.25]}, "PBEsol's initial-state changes of the near atoms' lines, with no hole, eV": {"Ga51 2p": 0.91, "Ga62 2p": 0.9, "Ga59 2p": 0.91, "Ga23 2p": 0.99, "N14 1s": 0.51, "N11 1s": 0.51, "N43 1s": 0.45, "N47 1s": 0.46, "N67 1s": 0.45, "N78 1s": 0.45, "N34 1s": 0.45, "N75 1s": 0.45, "N35 1s": 0.45, "N41 1s": 0.45, "N48 1s": 0.46, "N3 1s": 0.54, "Ga87 2p": 0.33}}, {"charge": "0", "net_spin_moment_mu_B": 1, "hirshfeld_spins_in_dft's_HSE06": {"Ga23": 0.16, "Ga51": 0.12, "Ga59": 0.13, "Ga62": 0.14}, "Fermi levels at which our DFT code's HSE06 has it lowest of the charges that stayed at the defect, in eV over the valence edge of GaN where that layer comes nearest, in a gap of 3.21 eV": [3.08, 3.15], "place": "3.6 Å into the GaN from interface 2", "atoms_with_a_hole": [{"atom": "Ga51", "which": "1.9 Å from the defect's centre", "place": "4.1 Å into the GaN from interface 2", "bonds_angstrom": {"N47": 1.947, "N43": 1.948, "N67": 2.002}, "bond_angles_degrees": [106, 106, 110], "iao_charge": 0.62, "Ga 2p shift, eV": {"HSE06": -0.24, "r²SCAN": -0.25, "PBEsol": -0.23}, "parts_of_PBEsol's_shift_eV": {"initial_state": 0.35, "final_state": -0.58}, "change_eV": {"HSE06": -0.21, "r²SCAN": -0.23, "PBEsol": -0.21}, "parts_of_PBEsol's_change_eV": {"initial_state": 0.37, "final_state": -0.58}, "size_check_eV": 0.0}, {"atom": "N43", "which": "3.2 Å from the defect's centre", "place": "3.5 Å into the GaN from interface 2", "bonds_angstrom": {"Ga55": 1.943, "Ga64": 1.943, "Ga51": 1.948, "Ga27": 1.957}, "iao_charge": -0.85, "N 1s shift, eV": {"HSE06": -0.15, "r²SCAN": -0.15, "PBEsol": -0.14}, "parts_of_PBEsol's_shift_eV": {"initial_state": 0.01, "final_state": -0.15}, "change_eV": {"HSE06": -0.13, "r²SCAN": -0.13, "PBEsol": -0.13}, "parts_of_PBEsol's_change_eV": {"initial_state": 0.03, "final_state": -0.16}, "size_check_eV": 0.0}], "near_atoms_angstrom": {"Ga51": [1.54, 0.9, 0.51], "Ga59": [-1.57, 0.78, 0.68], "Ga62": [-0.12, -1.76, 0.68], "Ga23": [0.11, 0.07, -1.92], "N67": [1.55, 0.9, 2.51], "N35": [-1.57, 2.67, 0.03], "N34": [1.52, -2.7, 0.03], "N14": [0.0, -1.79, -2.55], "N11": [-1.55, 0.91, -2.55], "N47": [3.19, 0.0, -0.02], "N43": [1.59, 2.77, -0.02], "N48": [-3.21, -0.02, 0.0], "N75": [-1.61, 0.91, 2.63], "N78": [-0.02, -1.86, 2.64], "N41": [-1.63, -2.78, 0.0], "Ga87": [-0.02, -0.01, 3.24], "N3": [1.66, 0.96, -2.69]}, "PBEsol's initial-state changes of the near atoms' lines, with no hole, eV": {"Ga51 2p": 0.37, "Ga59 2p": 0.34, "Ga62 2p": 0.32, "Ga23 2p": 0.35, "N67 1s": 0.16, "N35 1s": 0.14, "N34 1s": 0.14, "N14 1s": 0.13, "N11 1s": 0.13, "N47 1s": 0.04, "N43 1s": 0.03, "N48 1s": 0.02, "N75 1s": 0.0, "N78 1s": -0.01, "N41 1s": 0.01, "Ga87 2p": -0.02, "N3 1s": -0.06}}, {"charge": "−1", "net_spin_moment_mu_B": 0, "Fermi levels at which our DFT code's HSE06 has it lowest of the charges that stayed at the defect, in eV over the valence edge of GaN where that layer comes nearest, in a gap of 3.21 eV": [3.15, 3.21], "place": "3.6 Å into the GaN from interface 2", "new_bonds_angstrom": {"Ga23–Ga51": 2.67, "Ga59–Ga62": 2.67}, "atoms_with_a_hole": [{"atom": "Ga51", "which": "1.8 Å from the defect's centre", "place": "3.9 Å into the GaN from interface 2", "bonds_angstrom": {"N47": 1.967, "N43": 1.969, "N67": 2.098, "Ga23": 2.667}, "iao_charge": 0.55, "Ga 2p shift, eV": {"HSE06": -0.86, "r²SCAN": -0.85, "PBEsol": -0.79}, "parts_of_PBEsol's_shift_eV": {"initial_state": -0.29, "final_state": -0.5}, "change_eV": {"HSE06": -0.84, "r²SCAN": -0.82, "PBEsol": -0.77}, "parts_of_PBEsol's_change_eV": {"initial_state": -0.26, "final_state": -0.51}, "size_check_eV": -0.01}, {"atom": "N43", "which": "3.2 Å from the defect's centre", "place": "3.5 Å into the GaN from interface 2", "bonds_angstrom": {"Ga64": 1.918, "Ga55": 1.938, "Ga27": 1.953, "Ga51": 1.969}, "iao_charge": -0.85, "N 1s shift, eV": {"HSE06": -0.64, "r²SCAN": -0.62, "PBEsol": -0.58}, "parts_of_PBEsol's_shift_eV": {"initial_state": -0.46, "final_state": -0.12}, "change_eV": {"HSE06": -0.63, "r²SCAN": -0.6, "PBEsol": -0.57}, "parts_of_PBEsol's_change_eV": {"initial_state": -0.44, "final_state": -0.13}, "size_check_eV": -0.01}], "near_atoms_angstrom": {"Ga51": [1.5, 0.88, 0.37], "Ga59": [-1.55, 0.63, 0.72], "Ga62": [-0.23, -1.68, 0.72], "Ga23": [0.2, 0.12, -1.83], "N67": [1.52, 0.88, 2.46], "N35": [-1.56, 2.61, 0.05], "N34": [1.47, -2.66, 0.05], "N14": [0.01, -1.76, -2.53], "N11": [-1.52, 0.9, -2.54], "N47": [3.22, 0.0, -0.04], "Ga87": [-0.03, -0.02, 3.23], "N43": [1.62, 2.8, -0.03], "N48": [-3.26, -0.04, 0.0], "N75": [-1.64, 0.91, 2.68], "N78": [-0.03, -1.88, 2.68], "N41": [-1.67, -2.83, 0.0], "N3": [1.73, 1.0, -2.74]}, "PBEsol's initial-state changes of the near atoms' lines, with no hole, eV": {"Ga51 2p": -0.26, "Ga59 2p": -0.3, "Ga62 2p": -0.32, "Ga23 2p": -0.3, "N67 1s": -0.19, "N35 1s": -0.21, "N34 1s": -0.2, "N14 1s": -0.25, "N11 1s": -0.27, "N47 1s": -0.44, "Ga87 2p": -0.38, "N43 1s": -0.44, "N48 1s": -0.47, "N75 1s": -0.5, "N78 1s": -0.51, "N41 1s": -0.48, "N3 1s": -0.68}}], "agreement_of_the_functionals_on_the_changes": {"margin": 0.1, "all methods": {"on_each_atom's_sign": {"agree": 8, "disagree": 0}, "on_each_pair's_order": {"agree": 27, "disagree": 0, "too_close_to_tell": 1}}, "r²SCAN against HSE06": {"on_each_atom's_sign": {"agree": 8, "disagree": 0}, "on_each_pair's_order": {"agree": 27, "disagree": 0, "too_close_to_tell": 1}, "mean_difference": -0.04, "mean_absolute_difference_as_percent_of_the_mean_size": 6.9, "mean_absolute_difference_in_changes_between_atoms_as_percent_of_their_mean_size": 6.6}, "PBEsol against HSE06": {"on_each_atom's_sign": {"agree": 8, "disagree": 0}, "on_each_pair's_order": {"agree": 27, "disagree": 0, "too_close_to_tell": 1}, "mean_difference": -0.0575, "mean_absolute_difference_as_percent_of_the_mean_size": 11.8, "mean_absolute_difference_in_changes_between_atoms_as_percent_of_their_mean_size": 12.0}}, "median minutes for one hole on 32 CPUs, with each functional starting from the last one's orbitals": {"PBEsol": 9.4, "r²SCAN": 8.2, "HSE06": 112.8}, "run_times": ["single points of the ground state in VASP, in PBEsol, then r²SCAN, then HSE06, 5 runs (319 to 320 atoms): 9,010 to 28,930 s each on 32 vCPUs (AMD EPYC, Intel Xeon).", "single points with a core hole in VASP, in PBEsol, then r²SCAN, then HSE06, 14 runs (319 to 320 atoms): 5,582 to 19,034 s each on 32 vCPUs (AMD EPYC, Intel Xeon).", "single points with a core hole in VASP, in PBEsol, then r²SCAN (319 atoms): 2,232 s on 32 vCPUs (AMD EPYC).", "single points with a core hole and no empty bands in VASP, from PBEsol's ground state, in PBEsol (319 atoms): 1,316 s on 32 vCPUs (Intel Xeon)."]}